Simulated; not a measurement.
{"formula": "BaZnAsF", "space_group": "P4/nmm", "property": "point defect", "of": {"defect": "Zn vacancy"}, "method": {"name": "DD-RSH-CAM supercell at one k-point, with the atoms held where r²SCAN left them after a search in PBEsol, and corrected for its size", "program": "VASP 6.6.1, with our DFT code for the band gap and the permittivities, and pydefect 0.10.1 for the correction"}, "notes": ["Charges from +2 to −2 were calculated, in a supercell of 48 atoms whose images lie 9.5 Å apart. There, at one mean-value k-point, away from Γ, VASP relaxed 20 defect structures with PBEsol, and then, with r²SCAN, the best at each charge that the defect held. A relaxation stops, often at its first step in the second functional, once it is predicted to gain under 4 meV more in the first or 8 meV in the second, and that gain is counted. One that runs out of steps may have up to 50 meV left. The size correction (after Kumagai and Oba) uses a static permittivity of 13.5 to 17.8 by axis.", "VASP then ran DD-RSH-CAM on four of the defect's structures and on the perfect cell, with the atoms held. Those are the states that were stable in r²SCAN or might become so, and the hybrid hasn't tested any other charge. The valence-band top is the perfect cell's highest level, moved by r²SCAN's step from its k-point to the true top, and the gap of 1.5 eV is DD-RSH-CAM's by our DFT code. DD-RSH-CAM's share of exact exchange falls from 100% at short range to 14% at long range, which is the inverse of the crystal's electronic permittivity, and is half way between at 0.4 Å.", "In our tests on seven alkali halides, DD-RSH-CAM's gap was within 0.45 eV of the measured one in five, and 0.8 and 1.3 eV too wide in the two fluorides. So this gap may be too wide, and levels may lie nearer one edge or both than is given."], "caution": "Some of these results are doubtful; see the notes after them.", "structure": {"origin_choice": 2, "cell": {"a": 4.234, "c": 9.566}, "sites": [["Ba", "2c", 0.25, 0.25, 0.3366], ["Zn", "2a", 0.75, 0.25, 0], ["As", "2c", 0.25, 0.25, 0.8455], ["F", "2b", 0.75, 0.25, 0.5]], "relaxed_in": "r²SCAN", "starting_structure": "a calculated one from the Materials Project"}, "values": {"host_band_gap_eV": 1.45, "stable_charges": [2, 0, -2], "further_charges_may_be_stable": true, "transition_levels": [{"charges": "+2/0", "above_valence_band_eV": 0.25, "below_conduction_band_eV": 1.2}, {"charges": "0/-2", "above_valence_band_eV": 0.37, "below_conduction_band_eV": 1.08}]}, "ground_state": {"method": "r²SCAN", "program": "our DFT code", "energy_above_hull_meV_per_atom": 0, "magnetic_order": "none"}, "notes_on_the_results": {"notes": ["As the Fermi level rises through the gap, the defect's charge goes from +2 to 0, then −2. (+2/0) lies 0.25 eV above the valence-band top and 1.20 eV below the conduction-band bottom. It takes more than one electron at once, and there the charge +1 lies at most 0.25 eV higher (which is what a free hole adds to the charge of 0), so the size of any negative U isn't known. (0/−2) lies 0.37 eV above the valence-band top and 1.08 eV below the conduction-band bottom. It takes more than one electron at once (negative U), and there the charge −1 lies 0.22 eV higher by a hydrogen-like estimate.", "Counting from the valence-band top, the study from r²SCAN's energies, in HSE06's gap of 1.0 eV, has (0/−1) at 0.07 eV; (−1/−2) shallow, about 0.15 eV from the valence-band top by a hydrogen-like model. That puts (0/−1) 0.94 eV below HSE06's conduction-band bottom.", "At a charge of −2, its 4 nearest As (at first 2.58 Å away) move about 0.05 Å outwards, and its 4 nearest Zn (at first 2.99 Å away) move about 0.2 Å inwards. At a charge of 0, its 4 nearest As (at first 2.58 Å away) move by up to 0.2 Å outwards and 0.7 Å inwards, and its 4 nearest Zn (at first 2.99 Å away) move by up to 0.5 Å outwards and 0.2 Å inwards, and two As have formed a bond of 2.72 Å. At a charge of +2, one As atom nearby moves 2.2 Å, into the empty site, and then has 3 As at 2.55 to 2.77 Å and 2 Zn at 2.97 to 3.01 Å.", "In DD-RSH-CAM some of the charge is in a band at a charge of −1, so that state is left out.", "At a charge of 0 or above, the vacancy's holes can bond the anions around it in many ways. So further starting structures brought those anions together, or moved one towards the empty site. The most promising new structures, if any, were also relaxed in r²SCAN, and count where it finds them clearly lower. A still lower one isn't ruled out. That near the valence-band top, and at so high a charge, (+2/0) may not lie in the gap at all, given the error of the correction for the cell's size.", "These further numbers aren't settled. A state at a charge of −1 isn't counted, since some of the charge is in a band. If it is counted, then by DD-RSH-CAM's own states, at +2, 0, −1 and −2, (+2/−1) lies 0.22 eV above the valence-band top, and (−1/−2) lies 0.60 eV above the valence-band top. The energy of so spread a hole depends on the cell. At its one k-point, the perfect crystal's highest filled level lies 0.16 eV below the valence-band top, and the hole gains up to 0.26 eV by exchange with itself.", "At a charge of +2 it has in effect become As on Zn's site beside a vacancy of As. No barrier to that change was calculated, so a plain vacancy may persist, with other levels. Only the nearest neighbours are listed, so longer bonds may be left out.", "A charge of −1 came out stable in r²SCAN, and here its energy is only an estimate, so the level that skips it may be false.", "The remaining notes are on the crystal's structure and ground state.", "At its size, the gap in r²SCAN is typically 20 to 40% too narrow, by our tests, and can be under half the real one."], "on_the_method": {"known_error": "This sort of defect wasn't checked systematically, but donors' levels deeper than 0.1 eV were 0.4 eV from measured ones on average, and anion vacancies' 0.2 eV."}}, "run_times": {"this_property": ["Our DFT code, r²SCAN DFPT permittivity and Born charges with their ground state (8 atoms, 256 k-points, further k-points of its own for the field's response): 53 s on 16 vCPUs (AMD EPYC).", "Our DFT code, RPA@r²SCAN dielectric matrix at one q-point with its ground state (8 atoms, 4 k-points, 715 empty bands, 150 eV screening cutoff): 21 s on 16 vCPUs (AMD EPYC).", "Our DFT code, DD-RSH-CAM single point (8 atoms, 147 k-points): 65 s on 16 vCPUs (AMD EPYC).", "Our DFT code, r²SCAN single point (8 atoms, 64 k-points): 8 s on 4 vCPUs (AMD EPYC).", "Our DFT code, HSE06 single point (8 atoms, 147 k-points): 38 s on 16 vCPUs (AMD EPYC).", "Our DFT code, r²SCAN single point with band energies (8 atoms, 147 k-points, bands at 4 k-points): 7 s on 4 vCPUs (AMD EPYC).", "Our DFT code, r²SCAN DFPT Γ-point phonons, permittivity and Born charges with their ground state (8 atoms, 256 k-points, further k-points of its own for the field's response): 78 s on 16 vCPUs (AMD EPYC).", "pydefect, finite-size charge corrections, 20 runs: 2 to 3 s each on 4 vCPUs, summing to 46 s.", "Its runs, timed or not, include those on the perfect crystal, and the semilocal search for the defect's structures."]}}